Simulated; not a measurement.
{"formula": "MgSeO4", "space_group": "Cmcm", "property": "point defect", "of": {"defect": "Mg vacancy"}, "method": {"name": "HSE06 supercell at one k-point, with the atoms held where r²SCAN left them after a search in PBEsol, and corrected for its size", "program": "VASP 6.6.1, with our DFT code for the band gap and the permittivities, and pydefect 0.10.1 for the correction", "known_error": "This sort of defect wasn't checked systematically, but donors' levels deeper than 0.1 eV were 0.3 eV from measured ones on average, and anion vacancies' 0.5 eV; it binds localised holes less deeply than our study in r²SCAN, by up to 2 eV in the widest gaps."}, "notes": ["Charges from +4 to −2 were calculated, in a supercell of 96 atoms whose images lie 10.9 Å apart. There, at one mean-value k-point, away from Γ, VASP relaxed 38 defect structures with PBEsol, and then, with r²SCAN, the best at each charge that the defect held. A relaxation stops, often at its first step in the second functional, once it is predicted to gain under 4 meV more in the first or 8 meV in the second, and that gain is counted. One that runs out of steps may have up to 50 meV left. The size correction (after Kumagai and Oba) uses a static permittivity of 5.5 to 9.4 by axis.", "Each charge's spin was chosen at a k-point that splits degenerate levels, and in PBEsol unless another came close there, so a higher one may be the true one. Only the nearest neighbours are listed, so longer bonds may be left out.", "The remaining notes are on the crystal's structure and ground state.", "The gap in r²SCAN is typically 20 to 30% too narrow, by our tests."], "caution": "Some of these results are doubtful; see the notes after them.", "values": {"host_band_gap_eV": 5.34, "stable_charges": [2, 0, -1, -2], "transition_levels": [{"charges": "+2/0", "above_valence_band_eV": 0.12, "below_conduction_band_eV": 5.22}, {"charges": "0/-1", "above_valence_band_eV": 1.16, "below_conduction_band_eV": 4.18}, {"charges": "-1/-2", "above_valence_band_eV": 1.8, "below_conduction_band_eV": 3.55}]}, "structure": {"cell": {"a": 5.441, "b": 8.197, "c": 6.504}, "sites": [["Mg", "4a", 0, 0, 0], ["Se", "4c", 0, 0.3517, 0.25], ["O", "8f", 0, 0.2444, 0.0406], ["O", "8g", 0.2472, 0.4717, 0.25]], "relaxed_in": "r²SCAN", "starting_structure": "a calculated one from the Materials Project"}, "ground_state": {"method": "r²SCAN", "program": "our DFT code", "energy_above_hull_meV_per_atom": 0, "magnetic_order": "none"}, "notes_on_the_results": {"notes": ["VASP then ran HSE06 on five of the defect's structures and on the perfect cell, with the atoms held. Those are the states that were stable in r²SCAN or might become so, and the hybrid hasn't tested any other charge. The valence-band top is the perfect cell's highest level, moved by r²SCAN's step from its k-point to the true top, and the gap of 5.3 eV is HSE06's by our DFT code.", "As the Fermi level rises through the gap, the defect's charge goes from +2 to 0, then −1, then −2. (+2/0) lies 0.12 eV above the valence-band top and 5.22 eV below the conduction-band bottom. It takes more than one electron at once (negative U), and there the charge +1 lies 0.25 eV higher. (0/−1) lies 1.16 eV above the valence-band top and 4.18 eV below the conduction-band bottom. (−1/−2) lies 1.80 eV above the valence-band top and 3.55 eV below the conduction-band bottom.", "Counting from the valence-band top, the study from r²SCAN's energies, in the same gap, has (+2/0) at 0.10 eV; (0/−1) unsettled at 0.96 eV; (−1/−2) at 2.50 eV. That study's energy at a charge of −1 isn't plain r²SCAN's, whose self-interaction tends to spread a carrier. The trapped hole's energy is taken from its orbital, as calculated in the same structure without that carrier.", "At a charge of −2, its 6 nearest O (at first 2.02 to 2.14 Å away) move about 0.15 Å outwards. At a charge of −1, with one unpaired electron and 72% of the atoms' spin on one O, its 6 nearest O (at first 2.02 to 2.14 Å away) move about 0.15 Å outwards. At a charge of 0, with two unpaired electrons and 63% of the atoms' spin on two O, its 6 nearest O (at first 2.02 to 2.14 Å away) move about 0.15 Å outwards. At a charge of +2, with two unpaired electrons and 88% of the atoms' spin on four O, one O atom nearby moves 1.0 Å, and then has 1 O at 1.43 Å, while one other O atom moves 1.0 Å.", "At a charge of 0, HSE06 leaves a force of 1.6 eV/Å, net of any in the perfect cell, on an atom, so that state might gain up to some tenths of an eV by relaxing. With self-interaction taken out, the study in r²SCAN traps a hole 2.50 eV from the valence-band top, at a charge of −1. Methods can differ by half an eV or more on such a carrier, even on one structure.", "At a charge of 0 or above, the vacancy's holes can bond the anions around it in many ways. So further starting structures brought those anions together, or moved one towards the empty site. The most promising new structures, if any, were also relaxed in r²SCAN, and count where it finds them clearly lower. A still lower one isn't ruled out. That near the valence-band top, and at so high a charge, (+2/0) may not lie in the gap at all, given the error of the correction for the cell's size.", "In the study in r²SCAN, the last hole at a charge of +2 is bound hardly more deeply, if at all, than one that traps itself in the perfect crystal, which gains 0.73 eV with its self-interaction avoided. So it may belong or pass to the host, and that charge may not be stable. HSE06 often makes so wide a gap too narrow, by a few tenths of an eV or, in the widest, by over 2 eV, so levels may lie further from one edge or both than is given, and one just inside the true gap may be missed."]}, "run_times": {"this_property": ["Our DFT code, r²SCAN single point (12 atoms, 60 k-points): 7 s on 4 vCPUs (AMD EPYC).", "Our DFT code, HSE06 single point with band energies (12 atoms, 45 k-points, bands at 2 k-points): 25 s on 16 vCPUs (AMD EPYC).", "Our DFT code, r²SCAN single point with band energies (12 atoms, 180 k-points, bands at 4 k-points): 11 s on 4 vCPUs (AMD EPYC).", "Our DFT code, r²SCAN DFPT Γ-point phonons, permittivity and Born charges with their ground state (12 atoms, 60 k-points, further k-points of its own for the field's response): 22 s on 16 vCPUs (AMD EPYC).", "pydefect, finite-size charge corrections, 42 runs: 2 to 6 s each on 4 vCPUs, summing to 2.0 min.", "Its runs, timed or not, include those on the perfect crystal, and the semilocal search for the defect's structures."]}}